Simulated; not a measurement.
{"formula": "Ba2LaIn2Sb4", "space_group": "C2/m", "property": "plasma frequency and Fermi velocity", "method": {"name": "r²SCAN+rVV10", "program": "The DFT code and BoltzTraP2 26.3.1", "known_error": "In our tests on 28 metals, its plasma frequencies missed the measured ones by 13% in the median and were mostly too high, most of all in the magnets Fe and FeSn, at 1.7 and 2.6 times the measured."}, "notes": ["BoltzTraP2 interpolated the bands from 468 irreducible k-points. The sums over the Fermi surface are at 300 K, without spin–orbit coupling. The plasma frequency is Drude's, unscreened. All electrons are taken to have one mean free path λ, which isn't calculated. Correlations that make electrons heavier are left out."], "structure": {"cell": {"a": 16.926, "b": 4.784, "c": 8.197, "beta": 109.47}, "sites": [["Ba", "4i", 0.1277, 0, 0.5701], ["La", "2a", 0, 0, 0], ["In", "4i", 0.3293, 0, 0.0058], ["Sb", "4i", 0.2087, 0, 0.2088], ["Sb", "4i", 0.4898, 0, 0.2654]], "relaxed_in": "r²SCAN+rVV10", "starting_structure": "a calculated one from the Alexandria database"}, "values": {"plasma_frequency_eV": 2.18, "rms_fermi_velocity_1e5_m_per_s": 4.03, "resistivity_times_mean_free_path_1e-16_ohm_m2": 47.4, "lowest_plasma_frequency_eV": 1.27, "highest_plasma_frequency_eV": 2.84, "resistivity_times_mean_free_path_along_best_axis_1e-16_ohm_m2": 32.7, "resistivity_times_mean_free_path_along_worst_axis_1e-16_ohm_m2": 109}, "ground_state": {"method": "r²SCAN+rVV10", "program": "dft", "energy_above_hull_meV_per_atom": 54, "magnetic_order": "none"}, "notes_on_the_results": {"notes": ["The plasma frequency is 2.84 eV along b, 2.13 at 6° from a and 1.27 at 6° from the normal to the ab plane, with a root mean square of 2.18. On their own k-mesh, these sums have 0.39 states per eV and atom at the Fermi level.", "The resistivity times λ is 32.7 × 10⁻¹⁶ Ω m² along b, 42.3 at 4° from a and 109 at 4° from the normal to the ab plane, with a harmonic mean of 47.4."]}, "run_times": {"this_property": ["r²SCAN+rVV10 single point with band energies, 5 runs (9 atoms, 160 k-points): from 13 s (bands at 72 k-points) to 26 s (bands at 468 k-points) on 16 vCPUs, summing to 99 s.", "BoltzTraP2, band interpolation and Boltzmann transport, 3 runs (9 atoms): from 2 s (4 bands, 72 irreducible k-points) to 3 s (5 bands, 468 irreducible k-points) on 4 vCPUs (AMD EPYC), summing to 7 s.", "Together these used 27 vCPU-minutes."]}}